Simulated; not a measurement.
{"material": "monolayer WSSe (S side down) on Al(111)", "family": "contacts to monolayer semiconductors", "design": {"channel": "S-down-WSSe", "contact": "Al", "face": null}, "system": "monolayer WSSe (S side down) on Al(111)", "channel": "WSSe (S side down)", "contact": "Al", "contact_structure": "fcc", "contact_face": "(111)", "method": "One unstrained sheet on a slab of the contact, relaxed in r²SCAN+rVV10 by our DFT code, with 0.1 eV of Gaussian smearing, from a structure that the learned potential PET-MAD had chosen and relaxed. The free sheet's HSE06 band edges, with spin–orbit shifts from r²SCAN in VASP, are placed by the electrostatic potential at the sheet's innermost atoms. The values are the cells' weighted mean.", "check_against_measurements": {"summary": "Against published spectra of 18 monolayers on clean conductors (such as those of Bruix et al.), hole barriers were 0.20 eV off (root mean square, and 0.64 at worst), and the change from one channel to another 0.13 eV off, while three monolayer transistors' electron barriers (Xing et al. and Liu et al.) were 0.16 to 0.63 eV under the calculated ones. The change from one contact to another is much less sure: in those spectra it was 0.23 eV off, no better than predicting no change (0.20), and in devices, mostly of thicker flakes that were calculated as one sheet, it was 0.34 eV off against 0.42, a gain that rests on one laboratory's series, with only 5 of 14 large calculated changes measured at half their size or more. One more measured contact gave no result, as its relaxation didn't settle. A later comparison, with one spectrum each of MoSSe, WSSe, PtTe₂, phosphorene, arsenene and PbI₂ (such as that of Sakano et al.), was worse: their hole barriers were 0.38 eV off (0.73 for phosphorene), and a change of channel 0.41 eV, against 0.73 for predicting none. Beyond those, only the dichalcogenides of Mo and W, PtSe₂, InSe and GaSe were compared. The other properties, the metallic compounds and most of the other contacts weren't.", "properties": {"electron barrier": {"bar": "missed, with an error of 0.23 eV in a change of contact in spectra, against 0.20 for predicting no change, though it met the bar in devices and, over all the spectra, for a change of channel", "least_change_taken_as_resolved": "0.45 eV"}, "hole barrier": {"bar": "missed, with an error of 0.23 eV in a change of contact in spectra, against 0.20 for predicting no change, though it met the bar in devices and, over all the spectra, for a change of channel", "least_change_taken_as_resolved": "0.45 eV"}}, "failed": {"a barrier's change between two contacts, against spectra": "an error in a change of 0.23 eV, against a bar of 0.40 and 0.20 for predicting no change, though it beat that against devices"}}, "limits": "This is an ideal, clean and static contact to an undoped sheet, unlike a metal that is evaporated straight onto one. The free sheet's edges are moved rigidly, which leaves out the contact's screening of the gap and the mixing of their states. Barriers read from transistors can be far lower. Only pure Fe, Co and Ni have spin, and no charge density wave is looked for, though a contact's free top layer can relax into one. The sheet can shift one thin slab's work function by up to about 0.3 eV.", "notes": ["its edges are moved with the potential at its middle, so once carriers enter a band that lies on one side, the barriers can be off by about 0.3 eV"], "definitions": "The electron barrier is the sheet's conduction edge less the Fermi level, and the hole barrier the Fermi level less its valence edge. The spacing is between the two facing planes of atoms. The work of separation parts the two without letting either relax.", "free_sheet": {"structure": "Janus 2H", "lattice_A": [3.233, 3.233], "ionisation_energy_eV": 5.964, "electron_affinity_eV": 4.034}, "values": {"electron_barrier_eV": 0.422, "hole_barrier_eV": 1.508, "work_function_of_slab_underside_eV": 4.188, "vacuum_level_change_on_adding_sheet_eV": -0.414, "rigid_work_of_separation_J_per_m2": 0.387, "spacing_between_outer_planes_A": 3.271}, "cells": [{"contact_thickness": "4 planes", "contact_strains": [-0.0073, -0.0073], "area_A2": 27.16, "weight": 0.5, "values": {"electron_barrier_eV": 0.365, "hole_barrier_eV": 1.565, "work_function_of_slab_underside_eV": 4.175, "vacuum_level_change_on_adding_sheet_eV": -0.465, "rigid_work_of_separation_J_per_m2": 0.367, "spacing_between_outer_planes_A": 3.305}, "largest_force_eV_per_A": 0.014, "structure_from_learned_potential": {"cell_A": [[0.0, 5.6, 0.0], [-4.849, -2.8, 0.0], [0.0, 0.0, 27.224]], "symbols": ["W", "S", "Se", "W", "S", "Se", "W", "S", "Se", "Al", "Al", "Al", "Al", "Al", "Al", "Al", "Al", "Al", "Al", "Al", "Al", "Al", "Al", "Al", "Al"], "positions_A": [[-4.045, -0.476, 18.519], [-4.043, 1.389, 17.0], [-4.044, 1.39, 20.222], [-0.811, -0.477, 18.519], [-0.81, 1.389, 16.999], [-0.811, 1.389, 20.222], [-2.428, 2.323, 18.518], [-2.427, 4.19, 16.978], [-2.427, 4.189, 20.224], [-0.01, 2.811, 13.951], [-2.429, 1.392, 13.95], [0.008, 0.007, 13.949], [-2.427, -1.397, 14.325], [-4.041, 1.4, 11.653], [-1.616, 2.8, 11.653], [-4.041, -1.4, 11.653], [-1.616, 0.0, 11.653], [-3.233, 2.8, 9.334], [-0.808, 4.2, 9.334], [-3.233, 0.0, 9.334], [-0.808, 1.4, 9.334], [-2.425, -1.4, 7.0], [0.0, 0.0, 7.0], [-2.425, 1.4, 7.0], [0.0, 2.8, 7.0]]}, "structure_after_dft": {"cell_A": [[0.0, 5.6, 0.0], [-4.849, -2.8, 0.0], [0.0, 0.0, 27.224]], "symbols": ["W", "S", "Se", "W", "S", "Se", "W", "S", "Se", "Al", "Al", "Al", "Al", "Al", "Al", "Al", "Al", "Al", "Al", "Al", "Al", "Al", "Al", "Al", "Al"], "positions_A": [[-4.049, -0.481, 18.744], [-4.049, 1.385, 17.211], [-4.049, 1.385, 20.445], [-0.816, -0.481, 18.744], [-0.816, 1.385, 17.212], [-0.816, 1.386, 20.444], [-2.433, 2.319, 18.744], [-2.432, 4.185, 17.208], [-2.433, 4.185, 20.443], [0.001, 2.798, 13.886], [-2.424, 1.401, 13.886], [-0.002, -0.0, 13.886], [-2.425, -1.4, 13.966], [-4.041, 1.4, 11.543], [-1.616, 2.8, 11.543], [-4.041, -1.4, 11.543], [-1.616, 0.0, 11.543], [-3.233, 2.8, 9.214], [-0.808, 4.2, 9.214], [-3.233, 0.0, 9.214], [-0.808, 1.4, 9.214], [-2.425, -1.4, 6.855], [0.0, 0.0, 6.855], [-2.425, 1.4, 6.855], [0.0, 2.8, 6.855]]}}, {"contact_thickness": "5 planes", "contact_strains": [-0.0073, -0.0073], "area_A2": 27.16, "weight": 0.5, "values": {"electron_barrier_eV": 0.48, "hole_barrier_eV": 1.45, "work_function_of_slab_underside_eV": 4.2, "vacuum_level_change_on_adding_sheet_eV": -0.363, "rigid_work_of_separation_J_per_m2": 0.406, "spacing_between_outer_planes_A": 3.238}, "largest_force_eV_per_A": 0.006, "structure_from_learned_potential": {"cell_A": [[0.0, 5.6, 0.0], [-4.849, -2.8, 0.0], [0.0, 0.0, 29.55]], "symbols": ["W", "S", "Se", "W", "S", "Se", "W", "S", "Se", "Al", "Al", "Al", "Al", "Al", "Al", "Al", "Al", "Al", "Al", "Al", "Al", "Al", "Al", "Al", "Al", "Al", "Al", "Al", "Al"], "positions_A": [[-4.842, 0.923, 20.845], [-4.841, 2.79, 19.305], [-4.841, 2.789, 22.55], [-1.61, 0.924, 20.846], [-1.608, 2.788, 19.327], [-1.608, 2.789, 22.549], [-3.225, 3.723, 20.846], [-3.224, 5.589, 19.326], [-3.225, 5.589, 22.548], [-0.004, 2.791, 16.27], [-2.433, 1.411, 16.272], [-0.0, 0.002, 16.65], [-2.416, -1.392, 16.271], [-4.041, 1.4, 13.979], [-1.616, 2.8, 13.979], [-4.041, -1.4, 13.979], [-1.616, 0.0, 13.979], [-3.233, 2.8, 11.659], [-0.808, 4.2, 11.659], [-3.233, 0.0, 11.659], [-0.808, 1.4, 11.659], [-2.425, -1.4, 9.337], [0.0, 0.0, 9.337], [-2.425, 1.4, 9.337], [0.0, 2.8, 9.337], [-1.616, 0.0, 7.0], [-4.041, -1.4, 7.0], [-1.616, 2.8, 7.0], [-4.041, 1.4, 7.0]]}, "structure_after_dft": {"cell_A": [[0.0, 5.6, 0.0], [-4.849, -2.8, 0.0], [0.0, 0.0, 29.55]], "symbols": ["W", "S", "Se", "W", "S", "Se", "W", "S", "Se", "Al", "Al", "Al", "Al", "Al", "Al", "Al", "Al", "Al", "Al", "Al", "Al", "Al", "Al", "Al", "Al", "Al", "Al", "Al", "Al"], "positions_A": [[-4.848, 0.921, 21.076], [-4.848, 2.787, 19.538], [-4.848, 2.787, 22.777], [-1.614, 0.92, 21.077], [-1.615, 2.787, 19.543], [-1.615, 2.787, 22.777], [-3.232, 3.719, 21.077], [-3.231, 5.586, 19.544], [-3.231, 5.586, 22.777], [-0.002, 2.797, 16.28], [-2.426, 1.402, 16.28], [-0.0, -0.001, 16.375], [-2.423, -1.4, 16.28], [-4.041, 1.4, 13.914], [-1.616, 2.8, 13.914], [-4.041, -1.4, 13.914], [-1.616, 0.0, 13.914], [-3.233, 2.8, 11.565], [-0.808, 4.2, 11.565], [-3.233, 0.0, 11.565], [-0.808, 1.4, 11.565], [-2.425, -1.4, 9.214], [0.0, 0.0, 9.214], [-2.425, 1.4, 9.214], [0.0, 2.8, 9.214], [-1.616, 0.0, 6.83], [-4.041, -1.4, 6.83], [-1.616, 2.8, 6.83], [-4.041, 1.4, 6.83]]}}], "notes_on_the_results": {"notes": ["the sheet is polar, so its ionisation energy and affinity are those of the side that faces the contact; on the free sheet's far side the vacuum level differs from that side's by −0.71 eV, in r²SCAN"]}, "run_times": ["starting structure from the learned potential PET-MAD, 2 runs (25 to 29 atoms): 31 to 35 s each on 16 vCPUs (AMD EPYC).", "r²SCAN+rVV10 relaxation in our DFT code, 2 runs (25 to 29 atoms): 64 to 210 s each on 16 vCPUs (AMD EPYC).", "r²SCAN+rVV10 single point in our DFT code, 2 runs (25 to 29 atoms): 30 to 91 s each on 16 vCPUs (AMD EPYC, Intel Xeon).", "r²SCAN+rVV10 single points on the whole and its two parts in our DFT code, 2 runs (25 to 29 atoms): 36 to 44 s each on 16 vCPUs (AMD EPYC, Intel Xeon)."]}